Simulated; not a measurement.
{"formula": "ZrPt3", "space_group": "Pm-3m", "property": "vacancy", "of": {"defect": "Pt vacancy", "charge": 0}, "method": {"name": "r²SCAN supercell, relaxed in a fixed cell", "program": "dft", "known_error": "In 25 pure metals the vacancy's energy was 0.3 eV from the measured one on average and up to 1.1 eV off; no alloy or metallic compound was checked, and of magnetic compounds only two oxides, whose O vacancies were 0.3 and 0.9 eV too high."}, "notes": ["It is in a supercell of 48 atoms that repeats every 9.9 Å.", "In the compound the chemical potential of Pt is at most its element's, and wherever it is lower, the vacancy costs less by as much.", "The values leave out spin–orbit coupling.", "The remaining notes are on the crystal's structure and ground state.", "A real form can lie above another if it is made at high pressure or temperature. DFT can also misrank two forms, as r²SCAN puts rutile above anatase, and hcp Co above bcc."], "caution": "The crystal's structure or ground state is in some doubt; see the notes after the results.", "values": {"formation_energy_with_its_atom_put_in_its_element_eV": 2.18, "the_same_with_no_atom_moved_eV": 2.34, "element_as": "fcc Pt (space group Fm-3m)", "change_of_net_moment_muB": 0.0}, "structure": {"cell": {"a": 4.022}, "sites": [["Zr", "1a", 0, 0, 0], ["Pt", "3c", 0, 0.5, 0.5]], "relaxed_in": "r²SCAN", "starting_structure": "a measured one from the Crystallography Open Database"}, "ground_state": {"method": "r²SCAN", "program": "dft", "energy_above_hull_meV_per_atom": 14, "magnetic_order": "none"}, "notes_on_the_results": {"notes": ["Relaxing moves the nearest atoms: 4 Zr by 0.09 Å inwards; 8 Pt by 0.02 Å inwards.", "A learned potential (PET-OMat) gave DFT its first guess, and found no other low minimum by pushing the atoms around this vacancy.", "The remaining notes are on the crystal's structure and ground state.", "The crystal lies 14 meV per atom above another structure of this formula, one from the Materials Project in space group P6_3/mmc."]}, "run_times": {"this_property": ["The learned potential PET-OMat, relaxations of a supercell with a vacancy (47 atoms, 1 defect position): 16 s on 16 vCPUs (Intel Xeon).", "r²SCAN relaxation in a fixed cell (47 atoms, 3×3×3 k-mesh, 4 steps): 4 s on one H100 GPU.", "r²SCAN relaxation in a fixed cell (48 atoms, 3×3×3 k-mesh, 4 steps): 65 s on 16 vCPUs (AMD EPYC).", "r²SCAN single point, 3 runs: from 6 s (4 atoms, 324 k-points) to 2.3 min (47 atoms, 3×3×3 k-mesh, spin-polarised) on 4 vCPUs (Intel Xeon 6975P-C), summing to 2.7 min.", "r²SCAN single point (47 atoms, 3×3×3 k-mesh, spin-polarised): 4 s on one H100 GPU.", "r²SCAN single point, 2 runs (47 atoms): 26 s (3×3×3 k-mesh) and 2.5 min (192 k-points) on 16 vCPUs (AMD EPYC).", "Together these used 80 vCPU-minutes and 9 s of an H100.", "Its runs, timed or not, include those on the perfect crystal, but not any shared ones behind its element's energy."]}}